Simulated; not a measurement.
{"material": "amorphous Zr₀.₆Al₀.₄O₁.₁N₀.₄₇ on GaN", "family": "amorphous insulators on GaN and silicon carbide", "design": {"channel": "GaN", "host": "Zr", "guest": "Al", "share": 0.4, "nitrogen": 0.3}, "what": "one periodic stack of amorphous Zr₀.₆Al₀.₄O₁.₁N₀.₄₇ and GaN(0001), with two interfaces", "formula": "Al18Ga120Zr27H18N144O54", "method": "Quenched from the melt with the learned potential PET-MAD, and partly relaxed in r²SCAN with the channel's inner planes held. The barriers use this stack's line-up, HSE06 edges for the channel, and dielectric-dependent PBE0 edges for the vibrating glass. The channel is two mirrored halves, whose backs are capped with hydrogen and face each other across a gap.", "check_against_measurements": {"summary": "Barriers for holes were compared with 18 photoemission values from three groups, mostly of simple oxides on GaN. A change of insulator within one group's values was 0.63 eV off, against 1.03 eV for predicting no change, but among the metal oxides alone it was hardly better than predicting no change. Barriers for electrons failed the same check (1.6 eV off, no better than no change), and oxynitrides, the interface's own dipole and the other properties are unchecked.", "properties": {"barrier for holes": {"bar": "missed, with an error in a change of 0.63 eV, where 0.5 was allowed and predicting no change gives 1.03", "least_change_taken_as_resolved": "0.65 eV"}}, "failed": {"barrier for electrons": "an error in a change of 1.63 eV, against a bar of 0.50 and 1.60 for predicting no change"}}, "known_limit": "Against 12 measured cases on GaN and SiC, ten of this method's conduction edges were within about 0.8 eV, as often high as low. MgO's was about 3 eV too low, and that of an oxide of Al and Ti 1.5 eV too high. So a change in the barrier for electrons between insulators was no better than predicting none.", "caveats": ["By our own rule, a cell is partly crystallised if its cations' strongest Bragg peak is over half a perfect crystal's. Glassy ones have 0.15 to 0.4 of it, and some lie between.", "The hybrid's gaps of these glasses can miss those of real films by about 2 eV either way. Silica's is 9.9 eV against a measured 8.9 (Afanas'ev and Stesmans, 2000), and MgO's barriers on GaN are 2.3 eV for holes and 0.1 for electrons, against a measured 1.2 and 2.8 (Supardan and colleagues, 2019)."], "against_photoemission": "This very pair wasn't compared. In the check's ZrO₂ on GaN, the insulator's conduction edge over the channel's valence edge is 0.32 eV below one group's measured value, and the barrier for holes is 0.75 eV above one group's measured value. Nitrogen moves the valence edge, and this design may miss by another amount.", "quench_ps": 13.8, "partly_crystallised": false, "strongest_bragg_peak_of_the_cations": 0.244, "barriers_ev": {"electrons": 0.465, "holes": 0.455}, "r2scan_gap_at_one_k_point_ev": 2.028, "largest_force_left_ev_angstrom": 0.111, "structure_from_learned_potential": {"lattice_angstrom": [[9.567, 5.524, 0.0], [-9.567, 5.524, 0.0], [0.0, 0.0, 45.212]], "sites_fractional": [["Ga", 0.003, 0.5043, 0.6213], ["Ga", 0.1713, 0.8376, 0.6224], ["Ga", 0.0045, 0.0002, 0.6191], ["Ga", 0.1707, 0.3311, 0.6198], ["Ga", 0.3373, 0.6701, 0.6202], ["Ga", 0.3382, 0.1683, 0.6187], ["Ga", 0.5068, 0.5029, 0.6181], ["Ga", 0.6723, 0.8326, 0.6228], ["Ga", 0.5053, 0.0013, 0.6216], ["Ga", 0.6742, 0.3398, 0.6223], ["Ga", 0.8417, 0.6713, 0.6192], ["Ga", 0.8371, 0.1659, 0.6198], ["N", 0.171, 0.6696, 0.6066], ["N", 0.3397, 0.001, 0.6067], ["N", 0.1708, 0.1663, 0.6053], ["N", 0.3367, 0.502, 0.6064], ["N", 0.507, 0.836, 0.6075], ["N", 0.5055, 0.3353, 0.606], ["N", 0.6735, 0.6705, 0.6058], ["N", 0.8351, 0.9985, 0.6065], ["N", 0.6708, 0.1692, 0.6075], ["N", 0.8372, 0.5029, 0.6061], ["N", 0.006, 0.8359, 0.6054], ["N", 0.0036, 0.3348, 0.6068], ["Ga", 0.1669, 0.6672, 0.5636], ["Ga", 0.3337, 0.9991, 0.5634], ["Ga", 0.167, 0.1665, 0.5625], ["Ga", 0.3334, 0.5004, 0.563], ["Ga", 0.5013, 0.834, 0.5637], ["Ga", 0.5012, 0.3335, 0.5629], ["Ga", 0.6681, 0.6681, 0.5629], ["Ga", 0.8331, 0.9994, 0.5632], ["Ga", 0.667, 0.1671, 0.5637], ["Ga", 0.8337, 0.5, 0.5632], ["Ga", 0.0012, 0.8335, 0.5628], ["Ga", 0.0004, 0.3339, 0.5634], ["N", 0.0, 0.5, 0.549], ["N", 0.1667, 0.8333, 0.549], ["N", 0.0, 0.0, 0.549], ["N", 0.1667, 0.3333, 0.549], ["N", 0.3333, 0.6667, 0.549], ["N", 0.3333, 0.1667, 0.549], ["N", 0.5, 0.5, 0.549], ["N", 0.6667, 0.8333, 0.549], ["N", 0.5, 0.0, 0.549], ["N", 0.6667, 0.3333, 0.549], ["N", 0.8333, 0.6667, 0.549], ["N", 0.8333, 0.1667, 0.549], ["Ga", 0.0, 0.5, 0.5057], ["Ga", 0.1667, 0.8333, 0.5057], ["Ga", 0.0, 0.0, 0.5057], ["Ga", 0.1667, 0.3333, 0.5057], ["Ga", 0.3333, 0.6667, 0.5057], ["Ga", 0.3333, 0.1667, 0.5057], ["Ga", 0.5, 0.5, 0.5057], ["Ga", 0.6667, 0.8333, 0.5057], ["Ga", 0.5, 0.0, 0.5057], ["Ga", 0.6667, 0.3333, 0.5057], ["Ga", 0.8333, 0.6667, 0.5057], ["Ga", 0.8333, 0.1667, 0.5057], ["N", 0.1667, 0.6667, 0.4915], ["N", 0.3333, 1.0, 0.4915], ["N", 0.1667, 0.1667, 0.4915], ["N", 0.3333, 0.5, 0.4915], ["N", 0.5, 0.8333, 0.4915], ["N", 0.5, 0.3333, 0.4915], ["N", 0.6667, 0.6667, 0.4915], ["N", 0.8333, 1.0, 0.4915], ["N", 0.6667, 0.1667, 0.4915], ["N", 0.8333, 0.5, 0.4915], ["N", 0.0, 0.8333, 0.4915], ["N", 1.0, 0.3333, 0.4915], ["Ga", 0.1667, 0.6667, 0.4483], ["Ga", 0.3333, 1.0, 0.4483], ["Ga", 0.1667, 0.1667, 0.4483], ["Ga", 0.3333, 0.5, 0.4483], ["Ga", 0.5, 0.8333, 0.4483], ["Ga", 0.5, 0.3333, 0.4483], ["Ga", 0.6667, 0.6667, 0.4483], ["Ga", 0.8333, 1.0, 0.4483], ["Ga", 0.6667, 0.1667, 0.4483], ["Ga", 0.8333, 0.5, 0.4483], ["Ga", 0.0, 0.8333, 0.4483], ["Ga", 1.0, 0.3333, 0.4483], ["N", 0.0, 0.5, 0.4341], ["N", 0.1667, 0.8333, 0.4341], ["N", 0.0, 0.0, 0.4341], ["N", 0.1667, 0.3333, 0.4341], ["N", 0.3333, 0.6667, 0.4341], ["N", 0.3333, 0.1667, 0.4341], ["N", 0.5, 0.5, 0.4341], ["N", 0.6667, 0.8333, 0.4341], ["N", 0.5, 0.0, 0.4341], ["N", 0.6667, 0.3333, 0.4341], ["N", 0.8333, 0.6667, 0.4341], ["N", 0.8333, 0.1667, 0.4341], ["Ga", 0.0, 0.5, 0.3908], ["Ga", 0.1667, 0.8333, 0.3908], ["Ga", 0.0, 0.0, 0.3908], ["Ga", 0.1667, 0.3333, 0.3908], ["Ga", 0.3333, 0.6667, 0.3908], ["Ga", 0.3333, 0.1667, 0.3908], ["Ga", 0.5, 0.5, 0.3908], ["Ga", 0.6667, 0.8333, 0.3908], ["Ga", 0.5, 0.0, 0.3908], ["Ga", 0.6667, 0.3333, 0.3908], ["Ga", 0.8333, 0.6667, 0.3908], ["Ga", 0.8333, 0.1667, 0.3908], ["N", 0.1667, 0.6667, 0.3766], ["N", 0.3333, 1.0, 0.3766], ["N", 0.1667, 0.1667, 0.3766], ["N", 0.3333, 0.5, 0.3766], ["N", 0.5, 0.8333, 0.3766], ["N", 0.5, 0.3333, 0.3766], ["N", 0.6667, 0.6667, 0.3766], ["N", 0.8333, 1.0, 0.3766], ["N", 0.6667, 0.1667, 0.3766], ["N", 0.8333, 0.5, 0.3766], ["N", 0.0, 0.8333, 0.3766], ["N", 1.0, 0.3333, 0.3766], ["H", 0.3333, 1.0, 0.3541], ["H", 0.1667, 0.1667, 0.3541], ["H", 0.3333, 0.5, 0.3541], ["H", 0.5, 0.8333, 0.3541], ["H", 0.6667, 0.6667, 0.3541], ["H", 0.6667, 0.1667, 0.3541], ["H", 0.8333, 0.5, 0.3541], ["H", 0.0, 0.8333, 0.3541], ["H", 1.0, 0.3333, 0.3541], ["Ga", 0.9969, 0.4943, 0.9989], ["Ga", 0.165, 0.8323, 0.9994], ["Ga", 0.9956, 0.9939, 0.0005], ["Ga", 0.1656, 0.3305, 0.9984], ["Ga", 0.3375, 0.6697, 0.0004], ["Ga", 0.3345, 0.1644, 0.0001], ["Ga", 0.498, 0.4974, 0.9984], ["Ga", 0.6643, 0.8298, 0.9996], ["Ga", 0.5006, 0.0036, 0.0008], ["Ga", 0.6665, 0.3332, 0.0008], ["Ga", 0.8282, 0.662, 0.9969], ["Ga", 0.833, 0.1666, 0.0031], ["N", 0.1657, 0.6637, 0.013], ["N", 0.3294, 0.9978, 0.0146], ["N", 0.1651, 0.1634, 0.0127], ["N", 0.3306, 0.4986, 0.0132], ["N", 0.5012, 0.8346, 0.0148], ["N", 0.4992, 0.3325, 0.0144], ["N", 0.6648, 0.6636, 0.0135], ["N", 0.8308, 0.9962, 0.0149], ["N", 0.6684, 0.1697, 0.0156], ["N", 0.8338, 0.5003, 0.0133], ["N", 0.9952, 0.8274, 0.0137], ["N", 0.0033, 0.3334, 0.0146], ["Ga", 0.1666, 0.6662, 0.0568], ["Ga", 0.3326, 0.9996, 0.0575], ["Ga", 0.1666, 0.1664, 0.0569], ["Ga", 0.3332, 0.4998, 0.0568], ["Ga", 0.5006, 0.8336, 0.0576], ["Ga", 0.5001, 0.3336, 0.0574], ["Ga", 0.6669, 0.6662, 0.0567], ["Ga", 0.8327, 0.9987, 0.0578], ["Ga", 0.6667, 0.1673, 0.0582], ["Ga", 0.8337, 0.5007, 0.0569], ["Ga", 0.999, 0.8318, 0.0569], ["Ga", 0.0015, 0.3343, 0.0575], ["N", 0.0, 0.5, 0.0716], ["N", 0.1667, 0.8333, 0.0716], ["N", 0.0, 0.0, 0.0716], ["N", 0.1667, 0.3333, 0.0716], ["N", 0.3333, 0.6667, 0.0716], ["N", 0.3333, 0.1667, 0.0716], ["N", 0.5, 0.5, 0.0716], ["N", 0.6667, 0.8333, 0.0716], ["N", 0.5, 0.0, 0.0716], ["N", 0.6667, 0.3333, 0.0716], ["N", 0.8333, 0.6667, 0.0716], ["N", 0.8333, 0.1667, 0.0716], ["Ga", 0.0, 0.5, 0.1149], ["Ga", 0.1667, 0.8333, 0.1149], ["Ga", 0.0, 0.0, 0.1149], ["Ga", 0.1667, 0.3333, 0.1149], ["Ga", 0.3333, 0.6667, 0.1149], ["Ga", 0.3333, 0.1667, 0.1149], ["Ga", 0.5, 0.5, 0.1149], ["Ga", 0.6667, 0.8333, 0.1149], ["Ga", 0.5, 0.0, 0.1149], ["Ga", 0.6667, 0.3333, 0.1149], ["Ga", 0.8333, 0.6667, 0.1149], ["Ga", 0.8333, 0.1667, 0.1149], ["N", 0.1667, 0.6667, 0.129], ["N", 0.3333, 1.0, 0.129], ["N", 0.1667, 0.1667, 0.129], ["N", 0.3333, 0.5, 0.129], ["N", 0.5, 0.8333, 0.129], ["N", 0.5, 0.3333, 0.129], ["N", 0.6667, 0.6667, 0.129], ["N", 0.8333, 1.0, 0.129], ["N", 0.6667, 0.1667, 0.129], ["N", 0.8333, 0.5, 0.129], ["N", 0.0, 0.8333, 0.129], ["N", 1.0, 0.3333, 0.129], ["Ga", 0.1667, 0.6667, 0.1723], ["Ga", 0.3333, 1.0, 0.1723], ["Ga", 0.1667, 0.1667, 0.1723], ["Ga", 0.3333, 0.5, 0.1723], ["Ga", 0.5, 0.8333, 0.1723], ["Ga", 0.5, 0.3333, 0.1723], ["Ga", 0.6667, 0.6667, 0.1723], ["Ga", 0.8333, 1.0, 0.1723], ["Ga", 0.6667, 0.1667, 0.1723], ["Ga", 0.8333, 0.5, 0.1723], ["Ga", 0.0, 0.8333, 0.1723], ["Ga", 1.0, 0.3333, 0.1723], ["N", 0.0, 0.5, 0.1865], ["N", 0.1667, 0.8333, 0.1865], ["N", 0.0, 0.0, 0.1865], ["N", 0.1667, 0.3333, 0.1865], ["N", 0.3333, 0.6667, 0.1865], ["N", 0.3333, 0.1667, 0.1865], ["N", 0.5, 0.5, 0.1865], ["N", 0.6667, 0.8333, 0.1865], ["N", 0.5, 0.0, 0.1865], ["N", 0.6667, 0.3333, 0.1865], ["N", 0.8333, 0.6667, 0.1865], ["N", 0.8333, 0.1667, 0.1865], ["Ga", 0.0, 0.5, 0.2298], ["Ga", 0.1667, 0.8333, 0.2298], ["Ga", 0.0, 0.0, 0.2298], ["Ga", 0.1667, 0.3333, 0.2298], ["Ga", 0.3333, 0.6667, 0.2298], ["Ga", 0.3333, 0.1667, 0.2298], ["Ga", 0.5, 0.5, 0.2298], ["Ga", 0.6667, 0.8333, 0.2298], ["Ga", 0.5, 0.0, 0.2298], ["Ga", 0.6667, 0.3333, 0.2298], ["Ga", 0.8333, 0.6667, 0.2298], ["Ga", 0.8333, 0.1667, 0.2298], ["N", 0.1667, 0.6667, 0.2439], ["N", 0.3333, 1.0, 0.2439], ["N", 0.1667, 0.1667, 0.2439], ["N", 0.3333, 0.5, 0.2439], ["N", 0.5, 0.8333, 0.2439], ["N", 0.5, 0.3333, 0.2439], ["N", 0.6667, 0.6667, 0.2439], ["N", 0.8333, 1.0, 0.2439], ["N", 0.6667, 0.1667, 0.2439], ["N", 0.8333, 0.5, 0.2439], ["N", 0.0, 0.8333, 0.2439], ["N", 1.0, 0.3333, 0.2439], ["H", 0.3333, 1.0, 0.2665], ["H", 0.1667, 0.1667, 0.2665], ["H", 0.3333, 0.5, 0.2665], ["H", 0.5, 0.8333, 0.2665], ["H", 0.6667, 0.6667, 0.2665], ["H", 0.6667, 0.1667, 0.2665], ["H", 0.8333, 0.5, 0.2665], ["H", 0.0, 0.8333, 0.2665], ["H", 1.0, 0.3333, 0.2665], ["N", 0.5073, 0.2355, 0.7829], ["Zr", 0.3345, 0.5709, 0.7537], ["Al", 0.6286, 0.2138, 0.7558], ["Al", 0.4964, 0.0784, 0.8034], ["O", 0.9587, 0.9634, 0.9592], ["O", 0.0073, 0.9383, 0.7113], ["O", 0.8583, 0.7067, 0.8413], ["O", 0.5419, 0.749, 0.7702], ["Zr", 0.6565, 0.6283, 0.7521], ["Al", 0.7894, 0.1663, 0.8111], ["O", 0.6223, 0.288, 0.7217], ["O", 0.0515, 0.9034, 0.8014], ["O", 0.7334, 0.557, 0.787], ["O", 0.8415, 0.6881, 0.6612], ["O", 0.5924, 0.7165, 0.8325], ["Zr", 0.7016, 0.1191, 0.8919], ["N", 0.9918, 0.4729, 0.9563], ["O", 0.511, 0.1355, 0.8425], ["Zr", 0.3106, 0.4542, 0.8737], ["O", 0.6858, 0.4521, 0.8395], ["Zr", 0.4927, 0.2848, 0.8737], ["N", 0.8564, 0.0771, 0.9087], ["Al", 0.8933, 0.9545, 0.8891], ["O", 0.5496, 0.1825, 0.9059], ["O", 0.1283, 0.4762, 0.9035], ["O", 0.8574, 0.1553, 0.6615], ["Zr", 0.0142, 0.3424, 0.6816], ["O", 0.3416, 0.0918, 0.7167], ["O", 0.9906, 0.6429, 0.9092], ["O", 0.0131, 0.1837, 0.7109], ["O", 0.9525, 0.4986, 0.841], ["O", 0.292, 0.0922, 0.865], ["O", 0.1938, 0.5069, 0.7078], ["Zr", 0.3476, 0.4886, 0.6837], ["O", 0.5027, 0.0255, 0.7548], ["Zr", 0.0171, 0.9598, 0.7587], ["N", 0.1796, 0.318, 0.6617], ["Zr", 0.9667, 0.27, 0.7509], ["Zr", 0.5187, 0.8408, 0.6917], ["O", 0.172, 0.3155, 0.9554], ["Al", 0.3373, 0.3276, 0.9429], ["O", 0.4268, 0.8619, 0.8541], ["Zr", 0.5125, 0.1778, 0.6833], ["N", 0.6803, 0.8257, 0.6661], ["O", 0.991, 0.6726, 0.7069], ["O", 0.3616, 0.1877, 0.9582], ["Al", 0.156, 0.8227, 0.7925], ["N", 0.1568, 0.8325, 0.6633], ["Al", 0.8569, 0.5693, 0.8194], ["N", 0.6887, 0.977, 0.7166], ["N", 0.1408, 0.4249, 0.7684], ["O", 0.6558, 0.4866, 0.8998], ["Al", 0.3301, 0.9621, 0.8496], ["O", 0.9815, 0.2631, 0.8159], ["O", 0.5568, 0.9186, 0.9075], ["Al", 0.5078, 0.1682, 0.9449], ["Al", 0.0096, 0.8691, 0.8393], ["Al", 0.8265, 0.0017, 0.9471], ["N", 0.6592, 0.8396, 0.9564], ["Al", 0.4354, 0.7739, 0.8865], ["O", 0.0084, 0.9938, 0.6603], ["Zr", 0.7979, 0.4739, 0.9293], ["O", 0.2726, 0.7463, 0.9003], ["O", 0.8309, 0.3164, 0.9079], ["N", 0.7012, 0.5816, 0.7125], ["O", 0.5238, 0.5315, 0.659], ["N", 0.8081, 0.6466, 0.9532], ["Al", 0.0011, 0.815, 0.6822], ["Zr", 0.5405, 0.413, 0.8056], ["Zr", 0.8495, 0.0027, 0.6888], ["N", 0.4825, 0.6329, 0.8926], ["O", 0.9011, 0.3588, 0.7168], ["Zr", 0.4748, 0.786, 0.8153], ["O", 0.4773, 0.6544, 0.7147], ["Zr", 0.1664, 0.6585, 0.9392], ["O", 0.3445, 0.1684, 0.6602], ["O", 0.1213, 0.241, 0.87], ["N", 0.3394, 0.2994, 0.9029], ["Zr", 0.9906, 0.816, 0.9342], ["O", 0.1401, 0.822, 0.8523], ["N", 0.6717, 0.3456, 0.664], ["O", 0.5158, 0.0077, 0.6647], ["O", 0.7843, 0.7763, 0.8963], ["O", 0.1783, 0.1522, 0.7583], ["N", 0.3363, 0.3352, 0.7098], ["Zr", 0.1897, 0.1564, 0.6892], ["O", 0.3565, 0.7113, 0.9582], ["Zr", 0.1034, 0.6124, 0.8713], ["N", 0.2317, 0.5616, 0.8455], ["Zr", 0.8075, 0.4723, 0.6975], ["O", 0.3371, 0.815, 0.7149], ["Al", 0.3366, 0.9478, 0.7366], ["O", 0.0294, 0.6429, 0.797], ["N", 0.4496, 0.4654, 0.7691], ["Zr", 0.617, 0.6482, 0.9322], ["Zr", 0.106, 0.5023, 0.8079], ["O", 0.8614, 0.1624, 0.963], ["N", 0.6187, 0.9957, 0.8041], ["O", 0.8012, 0.8304, 0.7563], ["O", 0.0586, 0.9816, 0.9021], ["Al", 0.9748, 0.1671, 0.8475], ["Al", 0.678, 0.6561, 0.6777], ["O", 0.9478, 0.9891, 0.8506], ["Zr", 0.693, 0.9528, 0.7618], ["N", 0.7874, 0.2389, 0.7738], ["Al", 0.1928, 0.141, 0.8872], ["N", 0.4454, 0.4213, 0.8472], ["O", 0.6586, 0.3275, 0.9588], ["Zr", 0.1602, 0.6787, 0.6871], ["O", 0.2967, 0.6759, 0.7882], ["N", 0.5093, 0.0211, 0.9602], ["O", 0.3241, 0.9328, 0.8091], ["N", 0.1402, 0.8136, 0.9575], ["N", 0.9968, 0.5009, 0.6632], ["O", 0.1784, 0.8845, 0.7559], ["Al", 0.5143, 0.8744, 0.9465], ["O", 0.3462, 0.6794, 0.6622], ["Zr", 0.3734, 0.2632, 0.748], ["Zr", 0.6562, 0.6216, 0.8622], ["Zr", 0.9973, 0.3167, 0.9318], ["O", 0.9102, 0.0735, 0.7686], ["O", 0.7961, 0.1383, 0.852], ["N", 0.4797, 0.4926, 0.957]]}, "structure_after_r2scan": {"lattice_angstrom": [[9.567, 5.524, 0.0], [-9.567, 5.524, 0.0], [0.0, 0.0, 45.212]], "sites_fractional": [["Ga", 0.0012, 0.5041, 0.6216], ["Ga", 0.1698, 0.8379, 0.6227], ["Ga", 0.0028, 0.0002, 0.6193], ["Ga", 0.1695, 0.3315, 0.6202], ["Ga", 0.3356, 0.6701, 0.6205], ["Ga", 0.3362, 0.1683, 0.6188], ["Ga", 0.5047, 0.5029, 0.6182], ["Ga", 0.6706, 0.8327, 0.6231], ["Ga", 0.5037, 0.0017, 0.6217], ["Ga", 0.6719, 0.3394, 0.6223], ["Ga", 0.8395, 0.671, 0.6192], ["Ga", 0.8356, 0.1658, 0.6199], ["N", 0.1696, 0.6699, 0.6068], ["N", 0.3385, 0.0014, 0.6068], ["N", 0.1692, 0.1662, 0.6055], ["N", 0.3355, 0.5025, 0.6064], ["N", 0.5054, 0.8363, 0.6077], ["N", 0.5035, 0.3354, 0.6061], ["N", 0.6718, 0.6705, 0.6059], ["N", 0.834, 0.9987, 0.6066], ["N", 0.6696, 0.1691, 0.6075], ["N", 0.8357, 0.503, 0.6062], ["N", 0.0043, 0.8357, 0.6056], ["N", 0.0021, 0.3347, 0.6068], ["Ga", 0.1668, 0.6672, 0.5638], ["Ga", 0.3337, 0.9992, 0.5635], ["Ga", 0.1669, 0.1666, 0.5627], ["Ga", 0.3332, 0.5005, 0.5631], ["Ga", 0.5012, 0.8341, 0.5638], ["Ga", 0.5009, 0.3335, 0.563], ["Ga", 0.668, 0.6681, 0.563], ["Ga", 0.8329, 0.9993, 0.5634], ["Ga", 0.6667, 0.1671, 0.5638], ["Ga", 0.8336, 0.5001, 0.5633], ["Ga", 0.001, 0.8335, 0.563], ["Ga", 0.0003, 0.334, 0.5635], ["N", 0.0, 0.5, 0.549], ["N", 0.1667, 0.8333, 0.549], ["N", 0.0, 0.0, 0.549], ["N", 0.1667, 0.3333, 0.549], ["N", 0.3333, 0.6667, 0.549], ["N", 0.3333, 0.1667, 0.549], ["N", 0.5, 0.5, 0.549], ["N", 0.6667, 0.8333, 0.549], ["N", 0.5, 0.0, 0.549], ["N", 0.6667, 0.3333, 0.549], ["N", 0.8333, 0.6667, 0.549], ["N", 0.8333, 0.1667, 0.549], ["Ga", 0.0, 0.5, 0.5057], ["Ga", 0.1667, 0.8333, 0.5057], ["Ga", 0.0, 0.0, 0.5057], ["Ga", 0.1667, 0.3333, 0.5057], ["Ga", 0.3333, 0.6667, 0.5057], ["Ga", 0.3333, 0.1667, 0.5057], ["Ga", 0.5, 0.5, 0.5057], ["Ga", 0.6667, 0.8333, 0.5057], ["Ga", 0.5, 0.0, 0.5057], ["Ga", 0.6667, 0.3333, 0.5057], ["Ga", 0.8333, 0.6667, 0.5057], ["Ga", 0.8333, 0.1667, 0.5057], ["N", 0.1667, 0.6667, 0.4915], ["N", 0.3333, 1.0, 0.4915], ["N", 0.1667, 0.1667, 0.4915], ["N", 0.3333, 0.5, 0.4915], ["N", 0.5, 0.8333, 0.4915], ["N", 0.5, 0.3333, 0.4915], ["N", 0.6667, 0.6667, 0.4915], ["N", 0.8333, 1.0, 0.4915], ["N", 0.6667, 0.1667, 0.4915], ["N", 0.8333, 0.5, 0.4915], ["N", 0.0, 0.8333, 0.4915], ["N", 1.0, 0.3333, 0.4915], ["Ga", 0.1667, 0.6667, 0.4483], ["Ga", 0.3333, 1.0, 0.4483], ["Ga", 0.1667, 0.1667, 0.4483], ["Ga", 0.3333, 0.5, 0.4483], ["Ga", 0.5, 0.8333, 0.4483], ["Ga", 0.5, 0.3333, 0.4483], ["Ga", 0.6667, 0.6667, 0.4483], ["Ga", 0.8333, 1.0, 0.4483], ["Ga", 0.6667, 0.1667, 0.4483], ["Ga", 0.8333, 0.5, 0.4483], ["Ga", 0.0, 0.8333, 0.4483], ["Ga", 1.0, 0.3333, 0.4483], ["N", 0.0, 0.5, 0.4341], ["N", 0.1667, 0.8333, 0.4341], ["N", 0.0, 0.0, 0.4341], ["N", 0.1667, 0.3333, 0.4341], ["N", 0.3333, 0.6667, 0.4341], ["N", 0.3333, 0.1667, 0.4341], ["N", 0.5, 0.5, 0.4341], ["N", 0.6667, 0.8333, 0.4341], ["N", 0.5, 0.0, 0.4341], ["N", 0.6667, 0.3333, 0.4341], ["N", 0.8333, 0.6667, 0.4341], ["N", 0.8333, 0.1667, 0.4341], ["Ga", 0.0, 0.5, 0.3908], ["Ga", 0.1667, 0.8333, 0.3908], ["Ga", 0.0, 0.0, 0.3908], ["Ga", 0.1667, 0.3333, 0.3908], ["Ga", 0.3333, 0.6667, 0.3908], ["Ga", 0.3333, 0.1667, 0.3908], ["Ga", 0.5, 0.5, 0.3908], ["Ga", 0.6667, 0.8333, 0.3908], ["Ga", 0.5, 0.0, 0.3908], ["Ga", 0.6667, 0.3333, 0.3908], ["Ga", 0.8333, 0.6667, 0.3908], ["Ga", 0.8333, 0.1667, 0.3908], ["N", 0.1667, 0.6667, 0.3766], ["N", 0.3333, 1.0, 0.3766], ["N", 0.1667, 0.1667, 0.3766], ["N", 0.3333, 0.5, 0.3766], ["N", 0.5, 0.8333, 0.3766], ["N", 0.5, 0.3333, 0.3766], ["N", 0.6667, 0.6667, 0.3766], ["N", 0.8333, 1.0, 0.3766], ["N", 0.6667, 0.1667, 0.3766], ["N", 0.8333, 0.5, 0.3766], ["N", 0.0, 0.8333, 0.3766], ["N", 1.0, 0.3333, 0.3766], ["H", 0.3333, 1.0, 0.3541], ["H", 0.1667, 0.1667, 0.3541], ["H", 0.3333, 0.5, 0.3541], ["H", 0.5, 0.8333, 0.3541], ["H", 0.6667, 0.6667, 0.3541], ["H", 0.6667, 0.1667, 0.3541], ["H", 0.8333, 0.5, 0.3541], ["H", 0.0, 0.8333, 0.3541], ["H", 1.0, 0.3333, 0.3541], ["Ga", 0.9947, 0.494, 0.9991], ["Ga", 0.1625, 0.832, 0.9991], ["Ga", 0.9934, 0.9936, 0.0005], ["Ga", 0.1634, 0.3304, 0.9986], ["Ga", 0.3352, 0.6697, 0.0007], ["Ga", 0.3326, 0.1645, 0.0002], ["Ga", 0.4955, 0.4973, 0.9985], ["Ga", 0.6617, 0.8296, 0.9997], ["Ga", 0.4989, 0.0041, 0.0008], ["Ga", 0.6646, 0.3333, 0.0009], ["Ga", 0.8255, 0.6617, 0.9967], ["Ga", 0.8315, 0.1663, 0.0033], ["N", 0.164, 0.664, 0.0132], ["N", 0.3273, 0.9977, 0.0146], ["N", 0.1633, 0.1632, 0.0127], ["N", 0.3285, 0.4985, 0.0134], ["N", 0.4991, 0.8348, 0.0149], ["N", 0.4975, 0.3324, 0.0145], ["N", 0.6627, 0.6635, 0.0135], ["N", 0.8289, 0.9958, 0.015], ["N", 0.6672, 0.17, 0.0156], ["N", 0.8316, 0.5004, 0.0134], ["N", 0.9931, 0.8273, 0.0137], ["N", 0.0016, 0.3329, 0.0147], ["Ga", 0.1663, 0.6664, 0.0568], ["Ga", 0.3322, 0.9995, 0.0574], ["Ga", 0.1663, 0.1664, 0.0569], ["Ga", 0.3328, 0.4998, 0.0569], ["Ga", 0.5004, 0.8337, 0.0576], ["Ga", 0.4999, 0.3337, 0.0574], ["Ga", 0.6667, 0.6662, 0.0567], ["Ga", 0.8325, 0.9987, 0.0578], ["Ga", 0.6665, 0.1673, 0.0581], ["Ga", 0.8334, 0.5008, 0.0568], ["Ga", 0.9986, 0.8317, 0.0568], ["Ga", 0.0013, 0.3342, 0.0576], ["N", 0.0, 0.5, 0.0716], ["N", 0.1667, 0.8333, 0.0716], ["N", 0.0, 0.0, 0.0716], ["N", 0.1667, 0.3333, 0.0716], ["N", 0.3333, 0.6667, 0.0716], ["N", 0.3333, 0.1667, 0.0716], ["N", 0.5, 0.5, 0.0716], ["N", 0.6667, 0.8333, 0.0716], ["N", 0.5, 0.0, 0.0716], ["N", 0.6667, 0.3333, 0.0716], ["N", 0.8333, 0.6667, 0.0716], ["N", 0.8333, 0.1667, 0.0716], ["Ga", 0.0, 0.5, 0.1149], ["Ga", 0.1667, 0.8333, 0.1149], ["Ga", 0.0, 0.0, 0.1149], ["Ga", 0.1667, 0.3333, 0.1149], ["Ga", 0.3333, 0.6667, 0.1149], ["Ga", 0.3333, 0.1667, 0.1149], ["Ga", 0.5, 0.5, 0.1149], ["Ga", 0.6667, 0.8333, 0.1149], ["Ga", 0.5, 0.0, 0.1149], ["Ga", 0.6667, 0.3333, 0.1149], ["Ga", 0.8333, 0.6667, 0.1149], ["Ga", 0.8333, 0.1667, 0.1149], ["N", 0.1667, 0.6667, 0.129], ["N", 0.3333, 1.0, 0.129], ["N", 0.1667, 0.1667, 0.129], ["N", 0.3333, 0.5, 0.129], ["N", 0.5, 0.8333, 0.129], ["N", 0.5, 0.3333, 0.129], ["N", 0.6667, 0.6667, 0.129], ["N", 0.8333, 1.0, 0.129], ["N", 0.6667, 0.1667, 0.129], ["N", 0.8333, 0.5, 0.129], ["N", 0.0, 0.8333, 0.129], ["N", 1.0, 0.3333, 0.129], ["Ga", 0.1667, 0.6667, 0.1723], ["Ga", 0.3333, 1.0, 0.1723], ["Ga", 0.1667, 0.1667, 0.1723], ["Ga", 0.3333, 0.5, 0.1723], ["Ga", 0.5, 0.8333, 0.1723], ["Ga", 0.5, 0.3333, 0.1723], ["Ga", 0.6667, 0.6667, 0.1723], ["Ga", 0.8333, 1.0, 0.1723], ["Ga", 0.6667, 0.1667, 0.1723], ["Ga", 0.8333, 0.5, 0.1723], ["Ga", 0.0, 0.8333, 0.1723], ["Ga", 1.0, 0.3333, 0.1723], ["N", 0.0, 0.5, 0.1865], ["N", 0.1667, 0.8333, 0.1865], ["N", 0.0, 0.0, 0.1865], ["N", 0.1667, 0.3333, 0.1865], ["N", 0.3333, 0.6667, 0.1865], ["N", 0.3333, 0.1667, 0.1865], ["N", 0.5, 0.5, 0.1865], ["N", 0.6667, 0.8333, 0.1865], ["N", 0.5, 0.0, 0.1865], ["N", 0.6667, 0.3333, 0.1865], ["N", 0.8333, 0.6667, 0.1865], ["N", 0.8333, 0.1667, 0.1865], ["Ga", 0.0, 0.5, 0.2298], ["Ga", 0.1667, 0.8333, 0.2298], ["Ga", 0.0, 0.0, 0.2298], ["Ga", 0.1667, 0.3333, 0.2298], ["Ga", 0.3333, 0.6667, 0.2298], ["Ga", 0.3333, 0.1667, 0.2298], ["Ga", 0.5, 0.5, 0.2298], ["Ga", 0.6667, 0.8333, 0.2298], ["Ga", 0.5, 0.0, 0.2298], ["Ga", 0.6667, 0.3333, 0.2298], ["Ga", 0.8333, 0.6667, 0.2298], ["Ga", 0.8333, 0.1667, 0.2298], ["N", 0.1667, 0.6667, 0.2439], ["N", 0.3333, 1.0, 0.2439], ["N", 0.1667, 0.1667, 0.2439], ["N", 0.3333, 0.5, 0.2439], ["N", 0.5, 0.8333, 0.2439], ["N", 0.5, 0.3333, 0.2439], ["N", 0.6667, 0.6667, 0.2439], ["N", 0.8333, 1.0, 0.2439], ["N", 0.6667, 0.1667, 0.2439], ["N", 0.8333, 0.5, 0.2439], ["N", 0.0, 0.8333, 0.2439], ["N", 1.0, 0.3333, 0.2439], ["H", 0.3333, 1.0, 0.2665], ["H", 0.1667, 0.1667, 0.2665], ["H", 0.3333, 0.5, 0.2665], ["H", 0.5, 0.8333, 0.2665], ["H", 0.6667, 0.6667, 0.2665], ["H", 0.6667, 0.1667, 0.2665], ["H", 0.8333, 0.5, 0.2665], ["H", 0.0, 0.8333, 0.2665], ["H", 1.0, 0.3333, 0.2665], ["N", 0.4977, 0.2373, 0.7823], ["Zr", 0.3219, 0.5728, 0.7539], ["Al", 0.6217, 0.218, 0.7559], ["Al", 0.4848, 0.0747, 0.8016], ["O", 0.9533, 0.9606, 0.9595], ["O", 0.9958, 0.9335, 0.7115], ["O", 0.8493, 0.706, 0.8412], ["O", 0.5294, 0.7481, 0.7706], ["Zr", 0.6421, 0.6269, 0.7514], ["Al", 0.7784, 0.1659, 0.8115], ["O", 0.6208, 0.2887, 0.7212], ["O", 0.0447, 0.9011, 0.8014], ["O", 0.721, 0.5554, 0.7869], ["O", 0.8372, 0.6873, 0.6613], ["O", 0.5809, 0.7132, 0.8329], ["Zr", 0.6966, 0.1173, 0.8924], ["N", 0.9896, 0.4724, 0.9569], ["O", 0.4987, 0.1354, 0.8412], ["Zr", 0.3041, 0.4524, 0.8735], ["O", 0.6764, 0.4518, 0.8396], ["Zr", 0.4836, 0.2795, 0.873], ["N", 0.8489, 0.0736, 0.909], ["Al", 0.8851, 0.9514, 0.8888], ["O", 0.5456, 0.1839, 0.9059], ["O", 0.1212, 0.4762, 0.904], ["O", 0.8548, 0.1556, 0.6615], ["Zr", 0.0103, 0.3419, 0.6819], ["O", 0.3375, 0.0917, 0.7169], ["O", 0.9823, 0.64, 0.9094], ["O", 0.008, 0.1831, 0.7108], ["O", 0.9429, 0.4986, 0.8413], ["O", 0.2836, 0.0889, 0.8657], ["O", 0.1904, 0.5075, 0.7082], ["Zr", 0.3444, 0.4877, 0.6843], ["O", 0.4942, 0.0277, 0.7564], ["Zr", 0.0043, 0.9543, 0.7591], ["N", 0.1768, 0.3195, 0.662], ["Zr", 0.957, 0.2684, 0.7512], ["Zr", 0.5136, 0.8402, 0.6916], ["O", 0.1676, 0.3144, 0.9559], ["Al", 0.3314, 0.3258, 0.9428], ["O", 0.4191, 0.8617, 0.8542], ["Zr", 0.5076, 0.1781, 0.6834], ["N", 0.676, 0.8253, 0.6664], ["O", 0.9868, 0.6721, 0.707], ["O", 0.3588, 0.188, 0.9584], ["Al", 0.147, 0.8178, 0.7919], ["N", 0.1529, 0.8323, 0.6636], ["Al", 0.8458, 0.5676, 0.8193], ["N", 0.6818, 0.9761, 0.7166], ["N", 0.1311, 0.4239, 0.7685], ["O", 0.6478, 0.487, 0.9001], ["Al", 0.3219, 0.9608, 0.8492], ["O", 0.971, 0.2613, 0.816], ["O", 0.5489, 0.9171, 0.9077], ["Al", 0.5042, 0.1683, 0.9447], ["Al", 0.0018, 0.867, 0.8391], ["Al", 0.8219, 0.0001, 0.9473], ["N", 0.6541, 0.8378, 0.9565], ["Al", 0.428, 0.7729, 0.8865], ["O", 0.005, 0.9934, 0.6605], ["Zr", 0.7888, 0.472, 0.9287], ["O", 0.2655, 0.745, 0.9003], ["O", 0.8252, 0.3139, 0.9088], ["N", 0.6957, 0.5812, 0.7125], ["O", 0.5191, 0.5313, 0.6591], ["N", 0.8026, 0.6454, 0.9532], ["Al", 0.9958, 0.8145, 0.6823], ["Zr", 0.5304, 0.4134, 0.8056], ["Zr", 0.8441, 0.0022, 0.6891], ["N", 0.4746, 0.6312, 0.893], ["O", 0.8961, 0.3584, 0.7167], ["Zr", 0.4646, 0.7844, 0.8154], ["O", 0.475, 0.6541, 0.7154], ["Zr", 0.162, 0.6566, 0.9391], ["O", 0.3397, 0.1671, 0.6603], ["O", 0.1128, 0.2387, 0.8698], ["N", 0.3317, 0.2975, 0.9029], ["Zr", 0.985, 0.8144, 0.9341], ["O", 0.1315, 0.8197, 0.8525], ["N", 0.6671, 0.3453, 0.6639], ["O", 0.511, 0.0076, 0.6646], ["O", 0.7752, 0.7742, 0.8961], ["O", 0.166, 0.1472, 0.758], ["N", 0.3314, 0.3322, 0.7097], ["Zr", 0.1842, 0.1544, 0.6894], ["O", 0.3517, 0.7117, 0.9586], ["Zr", 0.0953, 0.6126, 0.8714], ["N", 0.2212, 0.5595, 0.8456], ["Zr", 0.8024, 0.4718, 0.6976], ["O", 0.3333, 0.8147, 0.7157], ["Al", 0.3299, 0.948, 0.737], ["O", 0.0161, 0.6396, 0.7968], ["N", 0.4368, 0.4646, 0.7693], ["Zr", 0.6077, 0.6453, 0.9321], ["Zr", 0.094, 0.5002, 0.8082], ["O", 0.8585, 0.1608, 0.9633], ["N", 0.6108, 0.9937, 0.8043], ["O", 0.7898, 0.8253, 0.7579], ["O", 0.0502, 0.9801, 0.9022], ["Al", 0.9662, 0.165, 0.8473], ["Al", 0.6738, 0.6555, 0.6776], ["O", 0.9397, 0.9873, 0.8504], ["Zr", 0.6827, 0.9506, 0.7622], ["N", 0.7787, 0.2406, 0.7744], ["Al", 0.1844, 0.1399, 0.8873], ["N", 0.4372, 0.4183, 0.8476], ["O", 0.6547, 0.3273, 0.959], ["Zr", 0.1551, 0.6792, 0.6876], ["O", 0.2822, 0.6755, 0.7885], ["N", 0.5068, 0.0217, 0.9603], ["O", 0.3141, 0.9293, 0.8089], ["N", 0.1341, 0.8113, 0.9575], ["N", 0.9936, 0.5005, 0.6634], ["O", 0.1701, 0.8809, 0.7555], ["Al", 0.5094, 0.8736, 0.9464], ["O", 0.3414, 0.6782, 0.6624], ["Zr", 0.3608, 0.2629, 0.7488], ["Zr", 0.6488, 0.6206, 0.8622], ["Zr", 0.9926, 0.316, 0.932], ["O", 0.8993, 0.0706, 0.7679], ["O", 0.7874, 0.136, 0.8523], ["N", 0.474, 0.491, 0.9572]]}, "definitions": "The barrier for holes is the channel's valence edge less the insulator's, and that for electrons is the insulator's conduction edge less the channel's. By our own rule, the glass's valence edge passes over one filled level for every 20 anions, which in oxides usually puts it 0.2 to 0.7 eV under the highest, and with nitrogen can put it further. Its conduction edge passes over up to as many empty levels that are spread over fewer than ten atoms.", "run_times": ["r²SCAN and HSE06 on the channel's crystal (4 atoms): 11 s on 16 vCPUs (Intel Xeon).", "melt, quench and vibrations of the glass with PET-MAD, 6 runs (110 atoms): 2,442 to 2,514 s each on 4 vCPUs (AMD EPYC).", "r²SCAN relaxation of the glass in the DFT code, 6 runs (110 atoms): 165 to 437 s each on 16 vCPUs (AMD EPYC).", "levels of the glass in the DFT code, once with HSE06 and twice with dielectric-dependent PBE0, 6 runs (110 atoms): 210 to 384 s each on 16 vCPUs (AMD EPYC, Intel Xeon).", "melt and quench of the insulator on the channel with PET-MAD, 10 runs (291 atoms): 692 to 2,044 s each on 16 vCPUs (AMD EPYC, Intel Xeon).", "r²SCAN relaxation of the stack in the DFT code, 10 runs (381 atoms): 351 to 694 s each on 16 vCPUs (AMD EPYC, Intel Xeon)."]}